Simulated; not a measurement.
{"fragment": "IrCp(CO)2", "formula": "IrC7H5O2", "covered_by": "(Cp)*, 3 in the cell, or 1.6 a nm²", "abbreviations": {"Cp": "cyclopentadienyl, C5H5"}, "face": "Ir(211)", "about": "Part of a network of reactions for the thermal atomic layer deposition of Ir on itself. The slab was cut from the crystal at rev-vdW-DF2's lattice (a = 3.859 Å), and is 8.5 Å thick, with its lowest 50% of atoms held. It has (111) terraces three atoms wide, between (100) steps. In rev-vdW-DF2's tests of this slab with Cl, CO and an adatom, a finer k-mesh than the energies' moved an energy of adsorption by up to 0.008 eV (0.4%), a wider cell (where the site was the same) by 0.009 eV (0.5%), and more held layers by 0.02 eV (1.2%), where the percentages are of those energies' mean size.", "method": "Plane-wave PAW DFT in our DFT code. rev-vdW-DF2 made the structures and vibrations, from starts that learned potentials proposed, and r²SCAN+rVV10, optB88-vdW and RPBE are single points on those structures. optB88-vdW is close kin to rev-vdW-DF2, so their agreement shows little. RPBE has no dispersion, so it binds large fragments too weakly, to the slab and to each other. A star marks what is adsorbed. Energies are electronic, with no zero-point energy unless they say so. PET-MAD ran with D3 dispersion. The slab is Ir120, with its lowest 60 atoms held, in a cell of 1.82 nm² by 25 Å, with a dipole correction. Its k-mesh is 2×2 shifted for structures and 2×2 shifted for energies, which are extrapolated from a Gaussian smearing of 0.2 eV. Each energy had a search for lower electronic states. rev-vdW-DF2's also tested for a magnet, and the other methods have spin only where it found one. In a bond or a structure the slab's atoms are marked (s) and the layer's (l), and z is from the slab's highest atom under the layer alone. Atoms count as bonded within 1.22 times the sum of their covalent radii plus 0.1 Å, and hollows of different stacking aren't told apart. Wavenumbers are with the slab held still, so by the reduced mass the stretch of a bond to one of its atoms is too low, by up to about half where that atom is much the lighter. The layer is held still too, so the stretch of a heavy atom's bond to one of its light atoms can be several times too low. The layer's copies are spectators, and whatever the equation names is added to them. Every structure has that same count, which stay whole on the slab but are arranged anew, and its energy is taken against the layer alone, as its own search arranged it, which needn't be the lowest way. What is added can squeeze the spectators into the rest of a small cell, which can cost more than on a wide face at this coverage. Only a metal atom that is added, bare or in a complex, may bond to spectators, and not if one of its ligands is their like. Any other bond to one counts as another species, and so as another step. Whether such a layer would form, or last at a process's temperature, isn't tested here.", "the_layer_alone_in_rev-vdW-DF2": {"copies_by_their_bonds": {"C to 1 Ir (×5)": 3}}, "known_errors": ["Against 9 binding energies of H, O and small molecules on Ru, Rh and Ir, derived from measurements, the mean absolute error was 0.33 eV (29% of the mean size) in rev-vdW-DF2, 0.49 (43%) in r²SCAN+rVV10, 0.33 (29%) in optB88-vdW and 0.29 (25%) in RPBE. In rev-vdW-DF2, all of them were too strong. RPBE's error is mostly that of NH₃ and two alkanes, which it binds too weakly or not at all. In rev-vdW-DF2, 7 differences between them of over 0.2 eV (0.61 on average) were 25% off, and 100% had the right sign. So rev-vdW-DF2 missed our pass mark (0.2 eV and 25%, with differences under 50% off and 85% right in sign). Trends between faces are barely tested. No measured case had a halogen, a precursor or a large ligand, or was on Mo or a compound.", "In all 26 whole reactions that were checked against tabulated enthalpies (of metal halides, carbonyls and RuO₄), all four methods put the way from the gaseous precursor to the film too far uphill, by a mean 1.6 to 1.9 eV a molecule (47% to 57% of the mean size). Their spread doesn't show this error, and how it's shared among the steps is unknown.", "That check is of clean faces. Among spectators only two values were checked, water's binding among O on Ru and CO's barrier to burning among O on Rh (with 0.44 of a layer, against the measured 0.5), and the mean absolute error was 0.18 eV (20% of the mean size) in rev-vdW-DF2, 0.33 (37%) in r²SCAN+rVV10, 0.18 (21%) in optB88-vdW and 0.27 (30%) in RPBE. These are too few for a pass.", "A lower arrangement may exist. A fragment that is no step's reactant has seldom had such a start.", "Of 161 random states and tops on covered faces, a search twice as long from another seed found one lower by over 0.1 eV for 29 (18%), by 1.12 eV at most, and only a higher one for 25. It found one for 1 of the 2 that had none.", "In 14 random cases with no spin in the narrower cells, VASP's r²SCAN+rVV10 gave the saddles' heights over their two ends within 0.008 eV of this program's on average (1.0% of their mean size), and 0.04 eV at worst."], "search": "The learned potential PET-MAD relaxed 56 starts, and then 32 changes to the lowest. The starts brought the free molecule down onto the layer or into a hole in it, or took its poses from the clean face, so a lower form may lie behind a barrier. Some were set aside, as it broke up (2 starts). Another learned potential relaxed the lowest again. DFT relaxed 4 of the proposed structures.", "reaction": "IrCp(CO)2(g) → IrCp(CO)2*", "its_energy_eV": {"covered": {"rev-vdW-DF2": -4.6, "r²SCAN+rVV10": -5.16, "optB88-vdW": -4.6, "RPBE": -2.12, "range": "3.04 eV, 74% of their mean size (0.56 eV without RPBE)", "signs": "agree"}, "clean": {"rev-vdW-DF2": -4.9, "r²SCAN+rVV10": -5.51, "optB88-vdW": -4.72, "RPBE": -2.63}}, "rise_from_the_clean_face_eV": {"rev-vdW-DF2": 0.3, "r²SCAN+rVV10": 0.35, "optB88-vdW": 0.12, "RPBE": 0.51, "range": "0.39 eV, 122% of their mean size (0.23 eV without RPBE)", "signs": "agree"}, "entrance": "PET-MAD pressed the molecule through the layer onto the slab and lifted it off in several ways, and DFT relaxed only the highest point of the lowest one or two, with the height of its centre held and springs that keep its bonds from stretching far, which can raise it. A point whose layer then moved by over 0.8 Å is passed over, so the easiest way in may be lower. It lay 5.1 Å from the slab, and at -0.25 eV against the free molecule in rev-vdW-DF2. So no clear barrier over the gas was seen, but the potential may hide one further in.", "in_rev-vdW-DF2": {"bonded": "Ir to 5 Ir; C to 1 Ir (×3)", "bonded_on_the_clean_face": "Ir to 5 Ir; C to 1 Ir (×5)", "bonds_to_the_slab_Å": {"Ir1–Ir(s)": [2.73, 2.78, 2.8, 2.81, 2.81], "C6–Ir(s)": [2.13], "C8–Ir(s)": [2.17], "C12–Ir(s)": [1.99]}, "own_bonds_Å": {"C2–C4": 1.36, "C4–C6": 1.47, "C6–C8": 1.5, "Ir1–C10": 2.19, "C2–C10": 1.47, "C8–C10": 1.5, "Ir1–C12": 2.06, "C12–O13": 1.19, "Ir1–C14": 1.85, "C14–O15": 1.17}, "bader_charge_e": -0.38, "bader_charges_e": {"Ir1": 0.35, "C2": -0.03, "C4": -0.04, "C6": -0.11, "C8": -0.1, "C10": -0.08, "C12": 0.78, "O13": -1.11, "C14": 0.9, "O15": -1.14}, "work_function_eV": {"the_layer_alone": 4.24, "with_it": 4.45}, "wavenumbers_cm-1": "61 72 79 86 92 105 112 120 172 192 234 329 343 377 404 441 480 510 533 553 615 709 749 789 794 868 878 914 930 975 1010 1034 1084 1200 1222 1261 1341 1479 1741 1919 2908 2986 2999 3091 3138", "to_the_nearest_spectators_Å": ["H3–H(l) 2.16", "O15–H(l) 2.51", "O13–H(l) 2.53"], "structure_Å": "Ir1 0.00 0.00 0.85; C2 -0.15 2.58 2.41; H3 0.91 2.69 2.66; C4 -0.99 3.61 2.09; H5 -0.71 4.66 2.01; C6 -2.34 3.10 1.85; H7 -3.17 3.59 2.38; C8 -2.25 1.61 1.98; H9 -3.07 1.09 2.49; C10 -0.85 1.29 2.41; H11 -0.76 0.68 3.31; C12 -1.11 -1.51 1.73; O13 -1.19 -1.95 2.83; C14 1.45 -0.35 1.95; O15 2.27 -0.57 2.76; Ir(s) -0.23 1.34 -1.52; Ir(s) 0.33 -1.36 -1.55; Ir(s) 2.21 0.44 -0.80; Ir(s) -2.50 0.89 -0.06; Ir(s) -1.96 -1.80 -0.05; Ir(s) -3.07 3.49 -0.11; H(l) 2.91 1.91 2.47; H(l) 3.49 -2.66 2.10; H(l) -0.39 -4.33 2.53"}, "doubts": ["Some of these results are doubtful; see the notes after them."], "notes_on_the_results": {"doubts": ["IrCp(CO)2* on the clean face has a ring that lies on the slab, and holds its Ir by only one carbon, so it's well on the way to splitting.", "IrCp(CO)2* on the clean face has a pose 0.35 eV lower in rev-vdW-DF2 that counts as broken, though its Ir–C distance is only 2.79 Å, so its energy depends on where a bond is taken to end.", "In rev-vdW-DF2 3 of 5 starts of IrCp(CO)2* on the clean face didn't stay as they were. The lowest of those became Ir(CO)2* + (Cp)*, 0.52 eV below the given state, which may be short-lived.", "On PET-MAD 21 of 112 starts of IrCp(CO)2* on the clean face broke up, so it may split as it lands. Its state is only the lowest that stayed whole."]}, "run_times": ["a search for a fragment's layers with the learned potential PET-MAD (220 atoms): 7,544 s on 16 vCPUs (AMD EPYC).", "anneals by molecular dynamics, and relaxations with a learned potential, and not DFT (150 atoms): 92 s on one shared H100.", "relaxations with a learned potential, and not DFT, 2 runs (150 to 165 atoms): 2 to 3 s each on one shared H100.", "rev-vdW-DF2 relaxation of a slab in our DFT code, 8 runs (150 to 165 atoms): 554 to 2,282 s each on 16 vCPUs (AMD EPYC, Intel Xeon).", "rev-vdW-DF2 single point on a slab in our DFT code, with a search for lower electronic states, 7 runs (150 to 165 atoms): 77 to 1,266 s each on 16 vCPUs (AMD EPYC, Intel Xeon).", "a search for a fragment's poses with the learned potential PET-MAD (135 atoms): 1,987 s on 16 vCPUs (AMD EPYC).", "a search for a fragment's poses among spectators with the learned potential PET-MAD (165 atoms): 1,895 s on 16 vCPUs (Intel Xeon).", "r²SCAN+rVV10 single point on a slab in our DFT code, with a search for lower electronic states, 4 runs (150 to 165 atoms): 258 to 461 s each on 16 vCPUs (AMD EPYC, Intel Xeon).", "optB88-vdW single point on a slab in our DFT code, with a search for lower electronic states, 4 runs (150 to 165 atoms): 119 to 316 s each on 16 vCPUs (AMD EPYC, Intel Xeon).", "RPBE single point on a slab in our DFT code, with a search for lower electronic states, 4 runs (150 to 165 atoms): 76 to 231 s each on 16 vCPUs (AMD EPYC, Intel Xeon).", "rev-vdW-DF2 force constants of an adsorbate by finite differences in our DFT code, 3 runs (165 atoms): 1,180 to 1,444 s each on 16 vCPUs (AMD EPYC, Intel Xeon).", "rev-vdW-DF2 relaxation with a molecule's height held in our DFT code, with the learned potential PET-MAD choosing the steps, 2 runs (165 atoms): 1,009 to 1,870 s each on 16 vCPUs (AMD EPYC, Intel Xeon)."]}